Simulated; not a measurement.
{"formula": "Sr3Ru2Sn7", "space_group": "Cmmm", "property": "Bader charges", "method": {"name": "r²SCAN, with Bader's analysis of the density", "program": "our DFT code", "known_error": "In our tests on over 100 crystals, our DFT code's and VASP's mean charges of an element differed by 0.01 e in the median, and by about 0.3 e at most, in perchlorates, where our DFT code's match a calculation with all the electrons."}, "notes": ["Sites are numbered by element in the order of the structure's list, and are given only where an element's atoms differ by 0.05 e or more.", "A Bader charge is not an oxidation state: in a salt it's usually smaller, and in an alloy it also counts how the atoms share the space.", "Our own script averages the atoms' charges, and gives any maximum of the density on a bond between two like atoms of a non-metal or metalloid to those atoms.", "Electrons between the atoms, as in an electride, count as an atom's unless the density has a maximum there.", "The values leave out spin–orbit coupling."], "structure": {"cell": {"a": 4.76, "b": 28.076, "c": 4.801}, "sites": [["Sr", "2a", 0, 0, 0], ["Sr", "4j", 0, 0.317, 0.5], ["Ru", "4i", 0, 0.1257, 0], ["Sn", "2c", 0.5, 0, 0.5], ["Sn", "4i", 0, 0.2179, 0], ["Sn", "4i", 0, 0.412, 0], ["Sn", "4j", 0, 0.0874, 0.5]], "relaxed_in": "r²SCAN", "starting_structure": "a calculated one from the Alexandria database"}, "values": {"mean_charges_e": {"Sr": 1.36, "Ru": -0.98, "Sn": -0.3}, "charges_of_unlike_sites_e": {"Sr1": 1.29, "Sr2": 1.4, "Sn1": -0.53, "Sn2": -0.65, "Sn3": -0.06, "Sn4": -0.08}, "mean_basin_volumes_Å3": {"Sr": 19.9, "Ru": 24.4, "Sn": 30.4}}, "ground_state": {"method": "r²SCAN", "program": "our DFT code", "energy_above_hull_meV_per_atom": 51, "magnetic_order": "none"}, "run_times": {"this_property": ["Our DFT code, r²SCAN single point with Bader charges (12 atoms, 432 k-points): 20 s on 16 vCPUs (AMD EPYC)."]}}